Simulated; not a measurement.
{"formula": "FeNiGa2", "space_group": "P4/mmm", "property": "magnetic ground state among collinear orders", "method": {"name": "r²SCAN", "program": "dft", "known_error": "On metals of V to Ni other than oxides and halides in our tests, it told rightly whether a magnet has a net moment or is an antiferromagnet in 82 of 96, made strong magnets' net moments 14% too large on average, and gave moments to 13 of 22 that have no magnetic order. Its competing phases and elements may have used any of our builds. Put on one zero, their energies agreed within 0.13 meV per atom in nine of ten, but about one magnetic run in fifty ended in another state."}, "notes": ["The moments are spins alone, and a site's is that within a sphere whose radius is about 0.4 of its atom's shortest bond.", "The polarisation is averaged over about 0.1 eV.", "Moments that are too large can reverse the polarisation's sign, as they do in iron.", "r²SCAN puts the magnetic metals Cr, Fe and Co too low in energy beside many of their compounds, so one that has been made can seem unstable, most of all where that element is among its competing phases.", "In our tests r²SCAN made most magnetic metals' net moments too large, a few by over half. A weak moment can be several times too large, and even a large one may not be real."], "caution": "Some of these results are doubtful; see the notes after them.", "values": {"magnetic_order": "ferromagnetic", "kind_of_order_is_decided_in_this_method": true, "net_moment_μB_per_formula_unit": 2.31, "magnetisation_T": 0.54, "site_moments_μB": {"Fe": 2.62, "Ni": -0.12, "Ga": -0.04}, "spin_polarisation_at_fermi_level_percent": 18, "list_of_orders": [{"order": "parallel spins", "energy_meV_per_magnetic_atom": 0}, {"order": "spins opposed in none of the Fe–Fe pairs at 2.64 Å and all at 7.13 Å", "energy_meV_per_magnetic_atom": 13.4}, {"order": "spins opposed in 1/4 of the Fe–Fe pairs at 2.64 Å and all at 7.13 Å", "energy_meV_per_magnetic_atom": 74}, {"order": "spins opposed in 1/4 of the Fe–Fe pairs at 2.64 Å and none at 7.13 Å", "energy_meV_per_magnetic_atom": 74}, {"order": "spins opposed in all of the Fe–Fe pairs at 2.64 Å and all at 7.13 Å", "energy_meV_per_magnetic_atom": 175}]}, "structure": {"cell": {"a": 2.646, "c": 7.114}, "sites": [["Fe", "1a", 0, 0, 0], ["Ni", "1b", 0, 0, 0.5], ["Ga", "2h", 0.5, 0.5, 0.2637]], "relaxed_in": "r²SCAN", "starting_structure": "a calculated one from the Alexandria database"}, "ground_state": {"method": "r²SCAN", "program": "dft", "energy_above_hull_meV_per_atom": 112}, "notes_on_the_results": {"notes": ["By their coarse meshes of k-points, the list's energies can be several meV off.", "The crystal's relaxation moved far from the starting structure.", "This is the lowest state found from 15 collinear starts. The list's distances and energies, per Fe, are from rougher runs with fewer k-points, on the structure relaxed from parallel spins. With the two compared states relaxed and with the full k-points, the best other state lies 13.0 meV per Fe higher. The list leaves out further states, from +125 up."]}}